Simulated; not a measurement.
{"formula": "C14H11AgN6O3", "space_group": "P-1", "property": "orbital make-up of the electronic states", "method": {"name": "r²SCAN+rVV10, with Löwdin's projections of the states", "program": "our DFT code", "known_error": "In our tests on 61 crystals, our DFT code and VASP agreed within 0.05 eV on a centre and 1 point on a share nine times in ten, but another choice of orbitals often changes a share by 10 to 60% of itself, and typically moves a centre by 0.1 eV, or by 0.3 for an early metal's d and 0.7 for a metal's p."}, "notes": ["Our DFT code projects the states on free atoms' orbitals, made orthogonal by Löwdin's method, and our own script averages over energy, so counts and shares are approximate.", "A shell's centre is the mean energy of the middle 80% of its filled states, over all its element's atoms, and its marks are the means around their 10% and 90% points. Its count includes its share of the bonds, so a formally empty shell has one too.", "Energies are from the valence-band top, and states are counted down to −12 eV. A shell may have gaps between its marks, so its centre is a mean and needn't be a level. Weight in a distant band can pull a mark far out, and the centre too.", "The shares of the highest filled and the lowest empty state are means over any states that are degenerate with them. Those within 0.3 eV can differ, since a flatter band nearby can outweigh that state.", "The rest of the states lies in shells that aren't named, such as most elements' outer s, or in no orbital, as between the atoms. Most metals' empty p shells aren't projected on, so their neighbours' counts and shares take in part of that weight.", "The remaining notes are on the crystal's structure and ground state.", "r²SCAN+rVV10 puts Cu's and Ag's filled d levels too high, so such a compound's gap is typically 0.6 to 1.1 eV too narrow, and can close."], "caution": "Some of these results are doubtful; see the notes after them.", "values": {"filled_shells": {"Ag 4d": {"electrons_per_atom": 9.8, "centre_eV": -1.69, "lower_mark_eV": -3.5, "upper_mark_eV": -0.2}, "C 2p": {"electrons_per_atom": 2.6, "centre_eV": -5.59, "lower_mark_eV": -9.9, "upper_mark_eV": -2.0}, "O 2p": {"electrons_per_atom": 4.5, "centre_eV": -3.66, "lower_mark_eV": -8.8, "upper_mark_eV": -0.9}, "N 2p": {"electrons_per_atom": 3.3, "centre_eV": -5.18, "lower_mark_eV": -9.6, "upper_mark_eV": -1.1}, "H 1s": {"electrons_per_atom": 0.6, "centre_eV": -6.73, "lower_mark_eV": -10.5, "upper_mark_eV": -3.9}}, "shares_within_0.3_eV_of_the_valence_band_top_percent": {"Ag 4d": 49, "N 2p": 28, "C 2p": 7, "O 2p": 4, "H 1s": 1, "the rest": 11}, "shares_within_0.3_eV_of_the_conduction_band_bottom_percent": {"C 2p": 60, "N 2p": 35, "Ag 4d": 1, "the rest": 4}, "shares_of_the_highest_filled_state_percent": {"Ag 4d": 51, "N 2p": 27, "C 2p": 6, "O 2p": 3, "H 1s": 1, "the rest": 11}, "shares_of_the_lowest_empty_state_percent": {"C 2p": 61, "N 2p": 34, "Ag 4d": 1, "the rest": 4}}, "structure": {"cell": {"a": 7.73, "b": 8.674, "c": 10.632, "alpha": 96.01, "beta": 90.73, "gamma": 106.8}, "sites": [["Ag", "2i", 0.0127, 0.3089, 0.2451], ["C", "2i", 0.084, 0.6941, 0.297], ["C", "2i", 0.1114, 0.8386, 0.5014], ["C", "2i", 0.1159, 0.3975, 0.5532], ["C", "2i", 0.1546, 0.6632, 0.1712], ["C", "2i", 0.1699, 0.8333, 0.3779], ["C", "2i", 0.2033, 0.9682, 0.6028], ["C", "2i", 0.214, 0.4747, 0.0219], ["C", "2i", 0.2279, 0.0609, 0.8156], ["C", "2i", 0.2311, 0.7887, 0.0989], ["C", "2i", 0.2919, 0.5921, 0.944], ["C", "2i", 0.2991, 0.7519, 0.9829], ["C", "2i", 0.3327, 0.1086, 0.5757], ["C", "2i", 0.3557, 0.2048, 0.7961], ["C", "2i", 0.4105, 0.2277, 0.674], ["O", "2i", 0.2812, 0.1787, 0.1506], ["O", "2i", 0.423, 0.3756, 0.2925], ["O", "2i", 0.4867, 0.1467, 0.2786], ["N", "2i", 0.031, 0.2756, 0.4647], ["N", "2i", 0.0572, 0.4222, 0.6699], ["N", "2i", 0.1448, 0.5082, 0.1323], ["N", "2i", 0.1546, 0.9443, 0.7219], ["N", "2i", 0.2675, 0.5042, 0.5199], ["N", "2i", 0.3962, 0.2322, 0.2403], ["H", "2i", 0.1839, 0.0373, 0.9102], ["H", "2i", 0.2058, 0.3484, 0.9971], ["H", "2i", 0.2381, 0.9128, 0.1327], ["H", "2i", 0.2849, 0.9244, 0.3479], ["H", "2i", 0.3222, 0.4666, 0.4405], ["H", "2i", 0.3528, 0.5765, 0.5899], ["H", "2i", 0.3429, 0.5576, 0.8543], ["H", "2i", 0.3723, 0.1252, 0.4795], ["H", "2i", 0.3602, 0.8465, 0.9243], ["H", "2i", 0.4137, 0.295, 0.8752], ["H", "2i", 0.5121, 0.3376, 0.6565]], "relaxed_in": "r²SCAN+rVV10", "starting_structure": "a measured one from the Crystallography Open Database"}, "ground_state": {"method": "r²SCAN+rVV10", "program": "our DFT code", "energy_above_hull_meV_per_atom": 320, "magnetic_order": "none"}, "notes_on_the_results": {"notes": ["What a shell has below the lowest energy that is counted, as in the 2s bands of N, O and F, is left out, so its count can be short. That limit may run through a band here, so the marks and centres of H 1s may depend on it.", "The remaining notes are on the crystal's structure and ground state.", "Its volume ends 8% smaller than in the measured structure from which it began. The calculation leaves out thermal and zero-point expansion."]}, "run_times": {"this_property": ["Our DFT code, r²SCAN+rVV10 single point with density of states (70 atoms, 36 k-points, 336-point k-mesh for the density of states): 7.0 min on 16 vCPUs (Intel Xeon)."]}}